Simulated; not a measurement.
{"formula": "Ca2MgAuN", "space_group": "P4/mmm", "property": "plasma frequency and Fermi velocity", "method": {"name": "r²SCAN", "program": "The DFT code and BoltzTraP2 26.3.1", "known_error": "In our tests on 28 metals, its plasma frequencies missed the measured ones by 13% in the median and were mostly too high, most of all in the magnets Fe and FeSn, at 1.7 and 2.6 times the measured."}, "notes": ["BoltzTraP2 interpolated the bands from 486 irreducible k-points. The sums over the Fermi surface are at 300 K, without spin–orbit coupling. The plasma frequency is Drude's, unscreened. All electrons are taken to have one mean free path λ, which isn't calculated. Correlations that make electrons heavier are left out."], "values": {"plasma_frequency_eV": 4.01, "rms_fermi_velocity_1e5_m_per_s": 5.16, "resistivity_times_mean_free_path_1e-16_ohm_m2": 17.5, "lowest_plasma_frequency_eV": 3.44, "highest_plasma_frequency_eV": 4.27, "resistivity_times_mean_free_path_along_best_axis_1e-16_ohm_m2": 15.6, "resistivity_times_mean_free_path_along_worst_axis_1e-16_ohm_m2": 23.4}, "structure": {"cell": {"a": 4.867, "c": 4.187}, "sites": [["Ca", "2e", 0, 0.5, 0.5], ["Mg", "1a", 0, 0, 0], ["Au", "1c", 0.5, 0.5, 0], ["N", "1b", 0, 0, 0.5]], "relaxed_in": "r²SCAN", "starting_structure": "a calculated one from the Alexandria database"}, "ground_state": {"method": "r²SCAN", "program": "dft", "energy_above_hull_meV_per_atom": 87, "magnetic_order": "none"}, "notes_on_the_results": {"notes": ["The plasma frequency is 4.27 eV in the ab plane and 3.44 along c, with a root mean square of 4.01. On their own k-mesh, these sums have 0.46 states per eV and atom at the Fermi level.", "The resistivity times λ is 15.6 × 10⁻¹⁶ Ω m² in the ab plane and 23.4 along c, with a harmonic mean of 17.5.", "The remaining notes are on the crystal's structure and ground state.", "Spin–orbit coupling takes the ground state's density of states at the Fermi level from 0.48 to 0.34 per eV per atom."]}, "run_times": {"this_property": ["r²SCAN single point with band energies, 4 runs (5 atoms, 432 k-points): from 9 s (bands at 84 k-points) to 14 s (bands at 320 k-points) on 4 vCPUs, summing to 47 s.", "r²SCAN single point with band energies (5 atoms, 432 k-points, bands at 486 k-points): 17 s on 16 vCPUs (Intel Xeon).", "BoltzTraP2, band interpolation and Boltzmann transport, 3 runs (5 atoms, 3 bands): from 10 s (486 irreducible k-points) to 11 s (201 irreducible k-points) on 4 vCPUs (AMD EPYC), summing to 32 s.", "Together these used 9.8 vCPU-minutes."]}}